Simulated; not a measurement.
{"fragment": "CH3CH2I", "formula": "C2H5I", "covered_by": "Cl*, 8 in the cell, or 7.8 a nm²", "face": "Ir(111)", "about": "Part of a network of reactions for the thermal atomic layer deposition of Ir on itself. The slab was cut from the crystal at rev-vdW-DF2's lattice (a = 3.859 Å), and is 11.1 Å thick, with its lowest 67% of atoms held. In rev-vdW-DF2's tests of this slab with Cl, CO and an adatom, a finer k-mesh than the energies' moved an energy of adsorption by up to 0.02 eV (1.0%), a wider cell (where the site was the same) by 0.05 eV (2.3%), and more held layers by 0.06 eV (2.9%), where the percentages are of those energies' mean size.", "method": "Plane-wave PAW DFT in our DFT code. rev-vdW-DF2 made the structures and vibrations, from starts that learned potentials proposed, and r²SCAN+rVV10, optB88-vdW and RPBE are single points on those structures. optB88-vdW is close kin to rev-vdW-DF2, so their agreement shows little. RPBE has no dispersion, so it binds large fragments too weakly, to the slab and to each other. A star marks what is adsorbed. Energies are electronic, with no zero-point energy unless they say so. PET-MAD ran with D3 dispersion. The slab is Ir96, with its lowest 64 atoms held, in a cell of 1.03 nm² by 30 Å, with a dipole correction. Its k-mesh is 2×2 shifted for structures and 3×3 shifted for energies, which are extrapolated from a Gaussian smearing of 0.2 eV. Each energy had a search for lower electronic states. rev-vdW-DF2's also tested for a magnet, and the other methods have spin only where it found one. In a bond or a structure the slab's atoms are marked (s) and the layer's (l), and z is from the slab's highest atom under the layer alone. Atoms count as bonded within 1.22 times the sum of their covalent radii plus 0.1 Å, and hollows of different stacking aren't told apart. Wavenumbers are with the slab held still, so by the reduced mass the stretch of a bond to one of its atoms is too low, by up to about half where that atom is much the lighter. The layer is held still too, so the stretch of a heavy atom's bond to one of its light atoms can be several times too low. The layer's copies are spectators, and whatever the equation names is added to them. Every structure has that same count, which stay whole on the slab but are arranged anew, and its energy is taken against the layer alone, as its own search arranged it, which needn't be the lowest way. What is added can squeeze the spectators into the rest of a small cell, which can cost more than on a wide face at this coverage. Only a metal atom that is added, bare or in a complex, may bond to spectators, and not if one of its ligands is their like. Any other bond to one counts as another species, and so as another step. Whether such a layer would form, or last at a process's temperature, isn't tested here.", "the_layer_alone_in_rev-vdW-DF2": {"copies_by_their_bonds": {"Cl to 1 Ir": 4, "Cl to 3 Ir": 4}}, "known_errors": ["Against 9 binding energies of H, O and small molecules on Ru, Rh and Ir, derived from measurements, the mean absolute error was 0.33 eV (29% of the mean size) in rev-vdW-DF2, 0.49 (43%) in r²SCAN+rVV10, 0.33 (29%) in optB88-vdW and 0.29 (25%) in RPBE. In rev-vdW-DF2, all of them were too strong. RPBE's error is mostly that of NH₃ and two alkanes, which it binds too weakly or not at all. In rev-vdW-DF2, 7 differences between them of over 0.2 eV (0.61 on average) were 25% off, and 100% had the right sign. So rev-vdW-DF2 missed our pass mark (0.2 eV and 25%, with differences under 50% off and 85% right in sign). Trends between faces are barely tested. No measured case had a halogen, a precursor or a large ligand, or was on Mo or a compound.", "That check is of clean faces. Among spectators only two values were checked, water's binding among O on Ru and CO's barrier to burning among O on Rh (with 0.44 of a layer, against the measured 0.5), and the mean absolute error was 0.18 eV (20% of the mean size) in rev-vdW-DF2, 0.33 (37%) in r²SCAN+rVV10, 0.18 (21%) in optB88-vdW and 0.27 (30%) in RPBE. These are too few for a pass.", "A lower arrangement may exist. A fragment that is no step's reactant has seldom had such a start.", "Of 161 random states and tops on covered faces, a search twice as long from another seed found one lower by over 0.1 eV for 29 (18%), by 1.12 eV at most, and only a higher one for 25. It found one for 1 of the 2 that had none.", "In 14 random cases with no spin in the narrower cells, VASP's r²SCAN+rVV10 gave the saddles' heights over their two ends within 0.008 eV of this program's on average (1.0% of their mean size), and 0.04 eV at worst."], "search": "The learned potential PET-MAD relaxed 72 starts, and then 32 changes to the lowest. Another learned potential relaxed the lowest again. DFT relaxed 5 of the proposed structures.", "reaction": "CH3CH2I(g) → CH3CH2I*", "its_energy_eV": {"covered": {"rev-vdW-DF2": -0.46, "r²SCAN+rVV10": -0.6, "optB88-vdW": -0.54, "RPBE": 0.86, "range": "1.46 eV, 237% of their mean size (0.14 eV without RPBE)", "signs": "differ, but only by RPBE's"}, "clean": {"rev-vdW-DF2": -1.17, "r²SCAN+rVV10": -1.42, "optB88-vdW": -1.13, "RPBE": -0.15}}, "rise_from_the_clean_face_eV": {"rev-vdW-DF2": 0.71, "r²SCAN+rVV10": 0.82, "optB88-vdW": 0.59, "RPBE": 1.01, "range": "0.42 eV, 54% of their mean size (0.23 eV without RPBE)", "signs": "agree"}, "in_rev-vdW-DF2": {"bonded": "I to 1 Ir", "bonded_on_the_clean_face": "I to 3 Ir", "bonds_to_the_slab_Å": {"I8–Ir(s)": [2.69]}, "own_bonds_Å": {"C1–H2": 1.1, "C1–H3": 1.1, "C1–H4": 1.1, "C1–C5": 1.51, "C5–H6": 1.09, "C5–H7": 1.1, "C5–I8": 2.2}, "bader_charge_e": 0.39, "bader_charges_e": {"C1": 0.03, "H2": 0.01, "H3": 0.03, "H4": 0.03, "C5": -0.14, "H6": 0.07, "H7": 0.08, "I8": 0.29}, "work_function_eV": {"the_layer_alone": 6.01, "with_it": 5.11}, "wavenumbers_cm-1": "58 67 72 90 99 126 235 247 459 740 933 948 1036 1170 1206 1362 1421 1429 1444 2940 2996 3008 3025 3078", "to_the_nearest_spectators_Å": ["H7–Cl(l) 2.56", "I8–Cl(l) 3.36", "I8–Cl(l) 3.40"], "structure_Å": "C1 0.00 0.00 4.98; H2 -0.11 -0.84 5.68; H3 1.06 0.12 4.73; H4 -0.33 0.92 5.50; C5 -0.86 -0.16 3.75; H6 -1.92 -0.34 3.95; H7 -0.73 0.64 3.02; I8 -0.25 -1.96 2.65; Ir(s) -0.73 -1.65 0.02; Cl(l) -0.75 3.11 2.34; Cl(l) -3.58 -1.71 2.34; Cl(l) 1.99 -4.41 1.93"}, "run_times": ["a search for a fragment's layers with the learned potential PET-MAD (112 atoms): 2,053 s on 16 vCPUs (AMD EPYC).", "anneals by molecular dynamics, and relaxations with a learned potential, and not DFT (104 atoms): 101 s on one shared H100.", "relaxations with a learned potential, and not DFT, 2 runs (104 to 112 atoms): 1 to 2 s each on one shared H100.", "rev-vdW-DF2 relaxation of a slab in our DFT code, 10 runs (104 to 112 atoms): 65 to 419 s each on 16 vCPUs (AMD EPYC, Intel Xeon).", "rev-vdW-DF2 single point on a slab in our DFT code, with a search for lower electronic states, 5 runs (104 to 112 atoms): 75 to 780 s each on 16 vCPUs (AMD EPYC).", "a search for a fragment's poses with the learned potential PET-MAD (104 atoms): 431 s on 16 vCPUs (AMD EPYC).", "a search for a fragment's poses among spectators with the learned potential PET-MAD (112 atoms): 479 s on 16 vCPUs (Intel Xeon).", "r²SCAN+rVV10 single point on a slab in our DFT code, with a search for lower electronic states, 2 runs (104 to 112 atoms): 302 to 359 s each on 16 vCPUs (AMD EPYC).", "optB88-vdW single point on a slab in our DFT code, with a search for lower electronic states, 2 runs (104 to 112 atoms): 101 s each on 16 vCPUs (AMD EPYC).", "RPBE single point on a slab in our DFT code, with a search for lower electronic states, 2 runs (104 to 112 atoms): 64 to 85 s each on 16 vCPUs (AMD EPYC).", "rev-vdW-DF2 force constants of an adsorbate by finite differences in our DFT code, 2 runs (112 atoms): 620 to 898 s each on 16 vCPUs (AMD EPYC, Intel Xeon)."]}